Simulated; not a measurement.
{"formula": "Sr2FeAl3O8", "space_group": "P2_1", "property": "band gap", "method": {"name": "HSE06, without phonons or spin–orbit coupling", "program": "dft", "known_error": "In our tests on 44 magnetic insulators of 3d metals, HSE06 missed the measured gap, mostly an edge of absorption, by 0.7 eV on average, and was usually too wide."}, "notes": ["Excitations within a partly filled d shell can absorb light far below this gap.", "Coordinates of k are in the reciprocal axes of the conventional cell.", "The remaining notes are on the crystal's structure and ground state.", "r²SCAN+U can choose the wrong magnetic order, or give one to a crystal that really has none."], "caution": "The crystal's structure or ground state is in some doubt; see the notes after the results.", "values": {"band_gap_eV": 4.79, "gap_type": "direct", "valence_top_at": "zone-boundary point k = (0.5, 0.5, −0.5)", "conduction_bottom_at": "zone-boundary point k = (0.5, 0.5, −0.5)", "least_direct_gap_eV": 4.79, "sizes_of_the_largest_moments_within_atomic_spheres_μB": {"Fe": 3.8, "O": 0.16}}, "structure": {"cell": {"a": 5.251, "b": 8.865, "c": 8.473, "beta": 93.91}, "sites": [["Sr", "2a", 0.194, 0, 0.0315], ["Sr", "2a", 0.2528, 0.0095, 0.4869], ["Fe", "2a", 0.2941, 0.3362, 0.8093], ["Al", "2a", 0.1934, 0.6746, 0.3257], ["Al", "2a", 0.2166, 0.6808, 0.7104], ["Al", "2a", 0.2759, 0.3485, 0.205], ["O", "2a", 0.0503, 0.8009, 0.8318], ["O", "2a", 0.0933, 0.4981, 0.7323], ["O", "2a", 0.0995, 0.1588, 0.7888], ["O", "2a", 0.1118, 0.7296, 0.5155], ["O", "2a", 0.3414, 0.4977, 0.3378], ["O", "2a", 0.365, 0.4044, 0.0172], ["O", "2a", 0.3834, 0.8247, 0.268], ["O", "2a", 0.4471, 0.1833, 0.2643]], "relaxed_in": "r²SCAN+U (U = 2.5 eV on Fe)", "starting_structure": "a calculated one from the Materials Project"}, "ground_state": {"method": "r²SCAN+U", "program": "dft", "energy_above_hull_meV_per_atom": 22, "band_gap_eV": 3.63, "magnetic_order": "antiferromagnetic", "kind_of_order_is_decided_in_this_method": false}, "notes_on_the_results": {"notes": ["The conduction bands are as low at the zone-boundary point k = (0.5, 0, 0), to within 0.01 eV.", "The remaining notes are on the crystal's structure and ground state.", "The magnetic order is undecided, since the lowest states are too close to rank with confidence.", "The gap depends on the order: in r²SCAN+U and on the same k-points, another state, with a net moment of 5.0 μB per formula unit, has a gap that is 0.11 eV narrower."]}, "run_times": {"this_property": ["HSE06 single point with band energies (28 atoms, 16 k-points, bands at 5 k-points, spin-polarised): 61 s on 16 vCPUs (AMD EPYC 9R45)."]}}